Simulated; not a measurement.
{"formula": "C12H8MnN8", "space_group": "P2_1", "property": "band gap", "method": {"name": "HSE06, without phonons or spin–orbit coupling", "program": "dft", "known_error": "We have no test on such magnets, and in our tests on 44 magnetic insulators of 3d metals HSE06 missed the measured gap by 0.7 eV on average."}, "notes": ["Excitations within a partly filled d shell can absorb light far below this gap.", "Coordinates of k are in the reciprocal axes of the conventional cell.", "The remaining notes are on the crystal's structure and ground state.", "r²SCAN makes azides too stable beside N₂. So an azide can seem stable though the real one would release energy by giving off N₂.", "r²SCAN+rVV10 can choose the wrong magnetic order, or give one to a crystal that really has none."], "values": {"band_gap_eV": 3.23, "gap_type": "indirect, but nearly direct", "valence_top_at": "zone-boundary point k = (0.5, 0.5, 0)", "conduction_bottom_at": "zone-boundary point k = (0, 0, 0.5)", "least_direct_gap_eV": 3.25, "least_direct_gap_at": "zone-boundary point k = (0, 0, 0.5)"}, "structure": {"cell": {"a": 8.477, "b": 6.521, "c": 11.744, "beta": 111.3}, "sites": [["Mn", "2a", 0.2098, -0.003, 0.0222], ["C", "2a", 0.0094, 0.1341, 0.7673], ["C", "2a", 0.0959, 0.9554, 0.7445], ["C", "2a", 0.1057, 0.9123, 0.6312], ["C", "2a", 0.1282, 0.9022, 0.2449], ["C", "2a", 0.1883, 0.7352, 0.618], ["C", "2a", 0.2258, 0.0896, 0.2834], ["C", "2a", 0.2391, 0.6578, 0.827], ["C", "2a", 0.2537, 0.6035, 0.7169], ["C", "2a", 0.2775, 0.1661, 0.4021], ["C", "2a", 0.3435, 0.365, 0.2198], ["C", "2a", 0.3646, 0.3509, 0.4279], ["C", "2a", 0.3964, 0.4538, 0.335], ["N", "2a", 0.0086, 0.1679, 0.8801], ["N", "2a", 0.0751, 0.777, 0.3143], ["N", "2a", 0.0791, 0.8416, 0.1276], ["N", "2a", 0.1654, 0.8311, 0.842], ["N", "2a", 0.2614, 0.1867, 0.1943], ["N", "2a", 0.3817, 0.2097, 0.9818], ["N", "2a", 0.425, 0.7921, 0.1122], ["N", "2a", 0.4772, 0.2485, 0.9339], ["H", "2a", 0.0479, 1.0157, 0.5553], ["H", "2a", 0.1977, 0.7025, 0.5301], ["H", "2a", 0.2479, 0.0812, 0.471], ["H", "2a", 0.2865, 0.5587, 0.9063], ["H", "2a", 0.317, 0.4618, 0.7111], ["H", "2a", 0.3675, 0.4388, 0.1451], ["H", "2a", 0.4065, 0.4152, 0.5194], ["H", "2a", 0.46, 0.6008, 0.3494]], "relaxed_in": "r²SCAN+rVV10", "starting_structure": "a measured one from the Crystallography Open Database"}, "ground_state": {"method": "r²SCAN+rVV10", "program": "dft", "energy_above_hull_meV_per_atom": 234, "band_gap_eV": 1.84, "magnetic_order": "antiferromagnetic"}, "notes_on_the_results": {"notes": ["The remaining notes are on the crystal's structure and ground state.", "Its volume ends 5% smaller than in the measured structure from which it began. The calculation leaves out thermal and zero-point expansion."]}, "run_times": {"this_property": ["HSE06 single point with band energies (58 atoms, 12 k-points, bands at 8 k-points, spin-polarised): 4.9 min on 16 vCPUs (AMD EPYC)."]}}